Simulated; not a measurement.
{"material": "amorphous Hf₇₃Lu₁₆Al₁₁ oxide", "nominal_atomic_percent": {"Al": 3.84, "Hf": 25.48, "Lu": 5.58, "O": 65.1}, "how_its_cells_were_made": "The learned potential PET-MAD-S 1.6 cooled 6 melts of about 102 atoms (starting temperature 4100 to 4500 K) at 90 to 98 K/ps, with its pressure corrected to DFT's, to 45% of their starting temperature, and then to 300 K in a few ps. VASP, in r²SCAN+rVV10 without spin, then relaxed each glass's atoms and volume at 0 K. Springs kept the hot anions from pairing. So fast a quench leaves more disorder than a real glass has, and the composition may really crystallise or unmix.", "cell": "Number 1 of 6. One cell's values scatter about the glass's.", "atoms_in_the_cell": {"Al": 4, "Hf": 26, "Lu": 6, "O": 67}, "structure": {"method": "A learned potential's quench, last relaxed in r²SCAN+rVV10 by our DFT code.", "cubic_cell_side_angstrom": 10.932, "positions_angstrom": {"Al": [[9.7, 3.08, 10.51], [3.84, 1.13, 6.18], [4.24, 4.3, 0.14], [1.43, 3.8, 10.48]], "Hf": [[9.07, 0.07, 8.88], [7.41, 8.04, 4.27], [3.71, 9.99, 1.29], [1.76, 10.89, 3.73], [6.53, 9.68, 10.38], [5.87, 6.12, 7.23], [0.34, 6.54, 10.58], [0.66, 1.77, 7.71], [3.41, 3.96, 7.75], [2.55, 7.21, 2.74], [1.83, 3.59, 4.95], [5.01, 5.57, 4.12], [8.1, 6.06, 10.5], [9.66, 3.21, 4.45], [9.07, 7.69, 7.69], [10.26, 6.08, 2.76], [6.67, 10.15, 6.87], [0.9, 0.48, 0.35], [8.73, 0.53, 1.86], [5.52, 7.13, 1.15], [3.96, 8.81, 5.93], [0.89, 9.43, 8.22], [0.52, 6.37, 5.83], [6.21, 3.03, 5.77], [3.81, 10.52, 8.91], [6.09, 0.23, 3.78]], "Lu": [[9.38, 10.72, 5.11], [6.17, 2.46, 9.15], [3.3, 7.22, 9.54], [8.81, 4.26, 7.74], [3.61, 2.47, 2.41], [7.21, 3.57, 1.93]], "O": [[7.91, 9.98, 3.35], [10.56, 10.68, 1.61], [3.63, 7.22, 4.73], [4.1, 5.95, 2.33], [6.94, 5.53, 1.1], [9.54, 6.63, 0.9], [4.04, 5.91, 8.01], [10.7, 4.54, 10.66], [5.68, 9.36, 1.27], [4.52, 0.41, 2.58], [2.6, 10.43, 10.51], [0.22, 4.71, 4.3], [2.12, 0.28, 7.86], [6.25, 3.97, 3.9], [6.59, 6.44, 5.39], [7.38, 0.91, 8.11], [9.79, 6.47, 9.19], [4.37, 3.57, 9.47], [4.71, 5.94, 10.65], [9.09, 4.39, 2.9], [8.21, 10.78, 10.84], [4.9, 1.68, 4.82], [4.74, 8.92, 9.63], [2.64, 9.24, 2.87], [3.06, 10.63, 5.26], [10.21, 0.18, 7.09], [8.8, 2.3, 0.89], [9.88, 9.1, 8.85], [7.06, 1.47, 2.6], [1.06, 6.46, 1.6], [0.17, 8.05, 6.89], [8.12, 4.03, 9.92], [5.26, 3.22, 1.1], [4.73, 10.69, 7.05], [5.31, 0.49, 9.92], [1.26, 8.15, 9.74], [2.31, 0.67, 1.75], [1.72, 3.15, 8.79], [8.25, 3.33, 5.77], [0.44, 2.32, 0.1], [6.69, 4.04, 7.61], [2.71, 3.63, 0.76], [2.55, 2.4, 6.43], [9.64, 5.91, 6.55], [10.92, 2.79, 6.07], [0.18, 0.21, 9.4], [7.02, 7.75, 10.72], [4.83, 2.28, 7.33], [5.74, 9.42, 4.89], [0.91, 7.07, 4.03], [1.97, 5.52, 9.95], [1.72, 1.98, 3.81], [7.52, 6.42, 8.35], [7.54, 9.39, 8.54], [7.2, 0.69, 5.53], [1.87, 5.07, 6.49], [4.81, 4.6, 6.03], [5.5, 8.17, 7.07], [3.48, 7.96, 0.93], [9.11, 7.25, 3.79], [9.56, 1.42, 3.66], [2.85, 8.76, 7.69], [6.1, 7.18, 3.07], [9.8, 2.39, 8.78], [3.37, 4.14, 3.88], [0.27, 10.06, 4.52], [8.25, 8.92, 6.06]]}}, "density": {"method": "The volume that VASP's r²SCAN+rVV10 gave after the learned potential's quench.", "known_error": "It was 4% from the measured density (root mean square) in 45 oxide glasses and dense films.", "g_per_cm3": 8.73}, "thermal_conductivity": {"method": "Calculated by the harmonic theory of Allen and Feldman, in r²SCAN+rVV10 without spin, by our plane-wave PAW DFT code. That relaxed the cell's atoms again at its volume, to 0.003 eV/Å, and found its force constants by perturbation theory, at 500 eV and Γ. They were interpolated to 4×4×4 wavevectors, with the long-ranged forces of the Born charges. A mode's diffusivity sums its couplings to the others by the heat flux, and we gave that sum's delta function a Gaussian's standard deviation of 1.1 meV, which is four spacings of the lower half of the modes. The modes have Bose–Einstein statistics, and the structure is frozen at every temperature. Anharmonicity, the long free paths of sound waves, any electrons' heat and a film's interfaces are left out.", "known_error": "It usually reads low, and it failed its check on films. For about 55 bulk oxide glasses at room temperature, it gave a median 0.8 of the measured value, and 0.65 to 1.1 for eight in ten. About a quarter of those were measured as diffusivities, which we multiplied by our own heat capacities. For 19 oxide and nitride films the median was 0.8 too, but that range was 0.5 to 1.6, and it predicted the changes between one laboratory's films no better than assuming none. In–Zn and In–Ga–Zn oxides read 0.45 to 0.75, and no oxide of Hf or Zr could be checked. Other temperatures are nearly unchecked, and the cold values can be much lower still, as Si₃N₄'s was at 100 K.", "at_300_k_w_per_m_k": 0.811, "along_x_y_and_z_at_300_k_w_per_m_k": [0.876, 0.756, 0.801], "by_temperature_w_per_m_k": {"100 K": 0.398, "150 K": 0.548, "200 K": 0.664, "250 K": 0.749, "300 K": 0.811, "400 K": 0.889, "500 K": 0.933, "600 K": 0.959}}, "dielectric_response": {"method": "Perturbation theory in r²SCAN+rVV10 by our DFT code, on a shifted 2×2×2 mesh, with the ions' part from the harmonic modes at Γ. One soft mode can dominate that part in a cell.", "known_error": "These weren't themselves checked against measurements. In 356 oxide cells both constants were a median 2% above those of a method in VASP, whose static constant erred by about 25% against measured oxides. That one was 1.6 to 1.8 times too high for five of nine films with much La or Zr, and only 0.4 to 0.6 of the four highest measured constants, those of Nb₂O₅, SrTa₂O₆, LaLuO₃ and a bismuth borate.", "electronic_dielectric_constant": 4.06, "static_dielectric_constant": 16.9, "mean_born_charges_e": {"Al": 3.06, "Hf": 4.84, "Lu": 3.82, "O": -2.4}}, "run_times": ["r²SCAN+rVV10 relaxation, perturbation theory with a field and Allen–Feldman sums in our DFT code (103 atoms): 928 s on 16 vCPUs (AMD EPYC)."]}